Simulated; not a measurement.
{"formula": "InSe", "space_group": "P-6m2", "property": "band gap", "method": {"name": "HSE06, without phonons or spin–orbit coupling, but for the values that name the coupling", "program": "dft", "known_error": "In our tests on 150 semiconductors to which it gave 1 to 4 eV, HSE06 missed the measured gap by 0.3 eV on average, and was up to about 1 eV too narrow in ionic ones."}, "structure": {"cell": {"a": 4.019, "c": 16.835}, "sites": [["In", "2g", 0, 0, 0.0827], ["In", "2h", "1/3", "2/3", 0.4173], ["Se", "2g", 0, 0, 0.342], ["Se", "2i", "2/3", "1/3", 0.158]], "relaxed_in": "r²SCAN+rVV10", "starting_structure": "a calculated one from the Materials Project"}, "values": {"band_gap_eV": 1.15, "gap_type": "direct", "valence_top_at": "Γ", "conduction_bottom_at": "Γ", "least_direct_gap_eV": 1.15, "band_gap_with_spin_orbit_eV": 1.13}, "measured": ["Measured: band gap 1.31 eV (4 K, near-band-edge photoluminescence peak)."], "ground_state": {"method": "r²SCAN+rVV10", "program": "dft", "energy_above_hull_meV_per_atom": 0, "band_gap_eV": 0.8, "magnetic_order": "none"}, "notes_on_the_results": {"notes": ["The gap with spin–orbit coupling is HSE06's, less the 0.02 eV that the coupling takes from the gap in r²SCAN on this structure."]}, "run_times": {"this_property": ["HSE06 single point (8 atoms, 98 k-points): 51 s on 16 vCPUs (Intel Xeon).", "r²SCAN single point, 2 runs (8 atoms): 6 s (72 k-points) and 16 s (243 k-points) on 4 vCPUs.", "r²SCAN single point with band energies, 2 runs (8 atoms, 128 k-points): 15 s (bands at 3 k-points) and 45 s (bands at 78 k-points) on 4 vCPUs (Intel Xeon).", "r²SCAN+SOC single point with band energies (8 atoms, 98 k-points, with a search for the band edges): 86 s on 16 vCPUs (Intel Xeon).", "Together these used 42 vCPU-minutes.", "Of these, the runs added for a study of the band edges with spin–orbit coupling used 28 vCPU-minutes."]}}